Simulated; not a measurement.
{"formula": "Cd3Sc2Ge3O12", "space_group": "Ia-3d", "property": "spin–orbit splittings at the band edges", "method": {"name": "r²SCAN with spin–orbit coupling", "program": "dft", "known_error": "In our tests on 11 semiconductors with no atom heavier than tellurium, r²SCAN's split-off energies were typically 5% under the measured ones (in Carrier and Wei, arXiv:cond-mat/0403409), while its gaps are usually too narrow, and its spin splittings have had only one test against measurement (Sakano et al., arXiv:1205.3005)."}, "notes": ["The bands, and so the gap, were made self-consistent with spin–orbit coupling, with no atom moved.", "The crystal has an inversion, which with time reversal keeps every level twofold, so no band's spins are split.", "Coordinates of k are in the reciprocal axes of the conventional cell.", "The remaining notes are on the crystal's structure and ground state.", "The gap in r²SCAN is typically 20 to 30% too narrow, by our tests."], "values": {"r²SCAN_gap_without_the_coupling_eV": 3.13, "r²SCAN_gap_with_the_coupling_eV": 3.12, "valence_top_at": "near k = (0.62, 0.37, 0.38)", "conduction_bottom_at": "Γ", "valence_spin_splitting_meV": 0, "valence_spin_splitting_coefficient_α_eV_Å": 0, "conduction_spin_splitting_meV": 0, "conduction_spin_splitting_coefficient_α_eV_Å": 0}, "structure": {"cell": {"a": 12.473}, "sites": [["Cd", "24c", 0.125, 0, 0.25], ["Sc", "16a", 0, 0, 0], ["Ge", "24d", 0.375, 0, 0.25], ["O", "96h", 0.034, 0.0526, 0.6557]], "relaxed_in": "r²SCAN", "starting_structure": "a measured one from the Crystallography Open Database"}, "ground_state": {"method": "r²SCAN", "program": "dft", "energy_above_hull_meV_per_atom": 0, "magnetic_order": "none"}, "notes_on_the_results": {"notes": ["Without the coupling, neither edge is a threefold level that lies clear of the other bands, so no split-off energy is given."]}, "run_times": {"this_property": ["r²SCAN+SOC single point with band energies (80 atoms, 3×3×3 k-mesh, with a search for the band edges over many further k-points): 2.1 min on 16 vCPUs (Intel Xeon)."]}}